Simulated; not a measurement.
{"formula": "Al17O21N3", "space_group": "P1", "property": "point defect", "of": {"defect": "N on Al's site", "site": ["Al", "1a", 0.744, 0.3687, 0.505]}, "method": {"name": "HSE06 supercell at one k-point, with the atoms held where r²SCAN left them after a search in PBEsol, and corrected for its size", "program": "VASP 6.6.1, with our DFT code for the band gap and the permittivities, and pydefect 0.10.1 for the correction"}, "notes": ["Charges from +2 to −4 were calculated, in a supercell of 82 atoms whose images lie 9.6 Å apart. There, at one mean-value k-point, away from Γ, VASP relaxed 31 defect structures with PBEsol, and then, with r²SCAN, the best at each charge that the defect held. A relaxation stops, often at its first step in the second functional, once it is predicted to gain under 4 meV more in the first or 8 meV in the second, and that gain is counted. One that runs out of steps may have up to 50 meV left. The size correction (after Kumagai and Oba) uses a static permittivity of 8.9 to 9.5 by axis. Of three sites it is on the one that is lowest at a charge of +2, by 2.08 and 4.04 eV in PBEsol. Its other charges were started only there, and on another site its levels may differ. Of the 17 sites that Al has, only three were calculated.", "VASP then ran HSE06 on six of the defect's structures and on the perfect cell, with the atoms held. Those are the states that were stable in r²SCAN or might become so, and the hybrid hasn't tested any other charge. The valence-band top is the perfect cell's highest level, moved by r²SCAN's step from its k-point to the true top, and the gap of 5.9 eV is HSE06's by our DFT code.", "Each charge's spin was chosen at a k-point that splits degenerate levels, and in PBEsol unless another came close there, so a higher one may be the true one. Only the nearest neighbours are listed, so longer bonds may be left out.", "The remaining notes are on the crystal's structure and ground state.", "The gap in r²SCAN is typically 20 to 30% too narrow, by our tests."], "caution": "Some of these results are doubtful; see the notes after them.", "structure": {"cell": {"a": 5.656, "b": 7.923, "c": 9.643, "alpha": 66.24, "beta": 73, "gamma": 89.6}, "sites": [["Al", "1a", 0, 0, 0], ["Al", "1a", 0.0035, 0.9971, 0.5058], ["Al", "1a", 0.0824, 0.7012, 0.8335], ["Al", "1a", 0.1705, 0.1707, 0.6706], ["Al", "1a", 0.1809, 0.6571, 0.1637], ["Al", "1a", 0.2632, 0.6252, 0.5082], ["Al", "1a", 0.3358, 0.3366, 0.8489], ["Al", "1a", 0.3517, 0.3309, 0.3306], ["Al", "1a", 0.419, 0.0327, 0.1677], ["Al", "1a", 0.5026, 0.9963, 0.5072], ["Al", "1a", 0.5951, 0.9652, 0.8413], ["Al", "1a", 0.6521, 0.6619, 0.6833], ["Al", "1a", 0.6692, 0.6589, 0.1627], ["Al", "1a", 0.744, 0.3687, 0.505], ["Al", "1a", 0.8243, 0.3295, 0.8465], ["Al", "1a", 0.8287, 0.8228, 0.3447], ["Al", "1a", 0.9233, 0.294, 0.1779], ["O", "1a", 0.0096, 0.2475, 0.0021], ["O", "1a", 0.0145, 0.2391, 0.5029], ["O", "1a", 0.1456, 0.904, 0.1723], ["O", "1a", 0.1682, 0.4164, 0.1891], ["O", "1a", 0.1678, 0.4046, 0.6833], ["O", "1a", 0.1694, 0.9242, 0.6612], ["O", "1a", 0.3206, 0.089, 0.843], ["O", "1a", 0.3272, 0.0814, 0.3427], ["O", "1a", 0.338, 0.5754, 0.8327], ["O", "1a", 0.3429, 0.5828, 0.3256], ["O", "1a", 0.4944, 0.7577, 0.0202], ["O", "1a", 0.504, 0.2407, 0.9958], ["O", "1a", 0.6619, 0.4175, 0.6837], ["O", "1a", 0.6679, 0.4205, 0.1813], ["O", "1a", 0.6804, 0.9111, 0.6662], ["O", "1a", 0.6897, 0.9046, 0.1726], ["O", "1a", 0.8415, 0.0676, 0.3468], ["O", "1a", 0.8399, 0.5764, 0.8219], ["O", "1a", 0.8477, 0.5951, 0.326], ["O", "1a", 0.9982, 0.7589, 0.5003], ["O", "1a", 1.0001, 0.7455, 0.0138], ["N", "1a", 0.4823, 0.2355, 0.5063], ["N", "1a", 0.5239, 0.7585, 0.506], ["N", "1a", 0.8615, 0.0944, 0.8359]], "relaxed_in": "r²SCAN", "starting_structure": "a calculated one from the Materials Project"}, "values": {"host_band_gap_eV": 5.87, "stable_charges": [1, 0, -1, -2, -3, -4], "further_charges_may_be_stable": true, "transition_levels": [{"charges": "+1/0", "above_valence_band_eV": 0.9, "below_conduction_band_eV": 4.96}, {"charges": "0/-1", "above_valence_band_eV": 3.11, "below_conduction_band_eV": 2.75}, {"charges": "-1/-2", "above_valence_band_eV": 3.63, "below_conduction_band_eV": 2.24}, {"charges": "-2/-3", "above_valence_band_eV": 3.67, "below_conduction_band_eV": 2.19}, {"charges": "-3/-4", "above_valence_band_eV": 5.48, "below_conduction_band_eV": 0.38}]}, "ground_state": {"method": "r²SCAN", "program": "our DFT code", "energy_above_hull_meV_per_atom": 52, "magnetic_order": "none"}, "notes_on_the_results": {"notes": ["As the Fermi level rises through the gap, the defect's charge seems to go from +1 to 0, then −1, then −2, then −3, then −4. (+1/0) lies 0.90 eV above the valence-band top and 4.96 eV below the conduction-band bottom. (0/−1) lies 3.11 eV above the valence-band top and 2.75 eV below the conduction-band bottom. (−1/−2) lies 3.63 eV above the valence-band top and 2.24 eV below the conduction-band bottom. (−2/−3) lies 3.67 eV above the valence-band top and 2.19 eV below the conduction-band bottom. (−3/−4) lies 5.48 eV above the valence-band top and 0.38 eV below the conduction-band bottom.", "Counting from the valence-band top, the study from r²SCAN's energies, in the same gap, has (+1/0) at 1.08 eV; (0/−1) at 3.24 eV; (−1/−2) at 3.77 eV; (−2/−3) at 3.85 eV; (−3/−4) at 5.63 eV.", "At a charge of +1, with one unpaired electron and 65% of the atoms' spin on one N, it has 1 N at 1.14 Å, where Al had 1 N at 1.82 Å and 3 O at 1.84 to 1.86 Å (of which 3 O are now 2.22 to 2.32 Å away), and lies 0.4 Å off the site. At a charge of 0, it has 1 N at 1.15 Å, where Al had 1 N at 1.82 Å and 3 O at 1.84 to 1.86 Å (of which 3 O are now 2.19 to 2.32 Å away), and lies 0.4 Å off the site. At a charge of −1, with one unpaired electron and 72% of the atoms' spin on one N, it has 1 N at 1.22 Å, where Al had 1 N at 1.82 Å and 3 O at 1.84 to 1.86 Å (of which 3 O are now 2.28 to 2.63 Å away), and lies 0.7 Å off the site. At a charge of −2, with two unpaired electrons and 64% of the atoms' spin on one N, it has 1 N at 1.28 Å, where Al had 1 N at 1.82 Å and 3 O at 1.84 to 1.86 Å (of which 3 O are now 2.42 to 2.51 Å away), and lies 0.8 Å off the site, and one Al atom has moved 1.5 Å towards the defect's site. At a charge of −3, with one unpaired electron and 69% of the atoms' spin on one N, it has 1 N at 1.37 Å, where Al had 1 N at 1.82 Å and 3 O at 1.84 to 1.86 Å (of which 3 O are now 2.38 to 2.66 Å away), and lies 0.9 Å off the site, and one Al atom has moved 1.5 Å towards the defect's site.", "At a charge of 0, HSE06 leaves a force of 2.6 eV/Å, net of any in the perfect cell, on an atom, so that state might gain up to some tenths of an eV by relaxing.", "The study in r²SCAN has these doubts, which the hybrid hasn't tested. A separate search, for the crystal's doping limits, found this defect lower, with a formation energy at the valence-band top of 22.65 eV at a charge of −4, 27.73 eV at −5 and 33.47 eV at −6, though perhaps on another site. So a stable charge or a level may be missing or wrong here.", "The charge −2 is stable by only 0.02 eV, which is within this method's error, so it may not be stable at all. In the study in r²SCAN, the last hole at a charge of +1 is bound hardly more deeply, if at all, than one that traps itself in the perfect crystal, which gains 1.18 eV with its self-interaction avoided. So it may belong or pass to the host, and that charge may not be stable. HSE06 often makes so wide a gap too narrow, by a few tenths of an eV or, in the widest, by over 2 eV, so levels may lie further from one edge or both than is given, and one just inside the true gap may be missed."], "on_the_method": {"known_error": "This sort of defect wasn't checked systematically, but donors' levels deeper than 0.1 eV were 0.3 eV from measured ones on average, and anion vacancies' 0.5 eV."}}, "run_times": {"this_property": ["Our DFT code, r²SCAN single point (41 atoms, 36 k-points): 31 s on 4 vCPUs (Intel Xeon 6975P-C).", "Our DFT code, HSE06 single point with band energies (41 atoms, 16 k-points, bands at 2 k-points): 3.2 min on 16 vCPUs (AMD EPYC).", "Our DFT code, r²SCAN single point with band energies (41 atoms, 54 k-points, bands at 4 k-points): 38 s on 4 vCPUs (AMD EPYC 9R45).", "Our DFT code, r²SCAN DFPT Γ-point phonons, permittivity and Born charges with their ground state (41 atoms, 36 k-points, further k-points of its own for the field's response): 2.4 min on 16 vCPUs (AMD EPYC).", "pydefect, finite-size charge corrections, 37 runs: 2 to 3 s each on 4 vCPUs, summing to 82 s.", "Its runs, timed or not, include those on the perfect crystal, and the semilocal search for the defect's structures."]}}